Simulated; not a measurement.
{"formula": "MgB4", "space_group": "Pnma", "property": "formation and cohesive energy", "units": {"formation energy": "eV per atom", "cohesive energy": "eV per atom"}, "notes": ["The measured volume is a single paper's, mostly at room temperature, and other papers' can differ from it by 1 or 2%.", "These energies are for 0 K, without zero-point motion, and without spin–orbit coupling unless their method names it.", "The starting structure is a measured one from the Crystallography Open Database, with 20 atoms in the primitive cell.", "A method without structure_from relaxed the crystal itself. Its time sums all of its runs on this crystal, with any search of magnetic orders. A method with structure_from starts from that ground state, whose runs its time leaves out, and so does one with relaxed_again_from, which then relaxes the crystal by its own method. Runs on elements and free atoms, which many crystals share, are mostly left out too. Machines differ, so like runs' times can differ severalfold. K-points are counted before symmetry."], "calculated": {"learned potentials": [{"method": "MACE-MPA-0 (a learned potential that was trained on PBE), at its own relaxed structure and not DFT's", "program": "UPET 0.3.1; MACE 0.3.16; ASE 3.30", "values": {"formation energy": -0.073}, "vCPU_hours": 0.26, "longest_run": "The learned potentials MACE-MPA-0, PET-MAD, PET-OMat and PET-OMATPES, relaxation in each (32 atoms): 46 s on 4 vCPUs (AMD EPYC)", "time_is_shared_with": ["PET-MAD", "PET-OMATPES", "PET-OMat"]}, {"method": "PET-MAD (a learned potential that was trained on r²SCAN), at its own relaxed structure and not DFT's", "program": "UPET 0.3.1; MACE 0.3.16; ASE 3.30", "values": {"formation energy": -0.167}, "vCPU_hours": 0.26, "longest_run": "The learned potentials MACE-MPA-0, PET-MAD, PET-OMat and PET-OMATPES, relaxation in each (32 atoms): 46 s on 4 vCPUs (AMD EPYC)", "time_is_shared_with": ["PET-OMATPES", "PET-OMat", "MACE-MPA-0"]}, {"method": "PET-OMat (a learned potential that was trained on PBE), at its own relaxed structure and not DFT's", "program": "UPET 0.3.1; MACE 0.3.16; ASE 3.30", "values": {"formation energy": -0.097}, "vCPU_hours": 0.26, "longest_run": "The learned potentials MACE-MPA-0, PET-MAD, PET-OMat and PET-OMATPES, relaxation in each (32 atoms): 46 s on 4 vCPUs (AMD EPYC)", "time_is_shared_with": ["PET-MAD", "PET-OMATPES", "MACE-MPA-0"]}, {"method": "PET-OMATPES (a learned potential that was trained on r²SCAN), at its own relaxed structure and not DFT's", "program": "UPET 0.3.1; MACE 0.3.16; ASE 3.30", "values": {"formation energy": -0.153}, "vCPU_hours": 0.26, "longest_run": "The learned potentials MACE-MPA-0, PET-MAD, PET-OMat and PET-OMATPES, relaxation in each (32 atoms): 46 s on 4 vCPUs (AMD EPYC)", "time_is_shared_with": ["PET-MAD", "PET-OMat", "MACE-MPA-0"]}], "the local density approximation": [{"method": "LDA", "program": "our DFT code", "notes": ["Its PAW files were made for PBE, and in tests two programs' LDA formation energies typically differed by 0.01 eV per atom, and by 0.02 in oxides."], "values": {"formation energy": -0.149}, "volume_above_measured_percent": -4.9, "vCPU_hours": 0.096, "longest_run": "Our DFT code, LDA single point with band energies (20 atoms, 120 k-points, bands at 151 k-points): 11 s on 16 vCPUs (AMD EPYC)"}], "GGAs": [{"method": "AM05", "program": "VASP 6.6.1", "values": {"formation energy": -0.121}, "volume_above_measured_percent": -2.4}, {"method": "BLYP", "program": "our DFT code", "values": {"formation energy": -0.183}, "volume_above_measured_percent": 0.6, "vCPU_hours": 0.11, "longest_run": "Our DFT code, BLYP single point with band energies (20 atoms, 120 k-points, bands at 138 k-points): 15 s on 16 vCPUs (Intel Xeon)"}, {"method": "PBE", "program": "VASP 6.6.1", "values": {"formation energy": -0.139}, "volume_above_measured_percent": -1.0}, {"method": "PBE", "program": "our DFT code", "values": {"formation energy": -0.14}, "volume_above_measured_percent": -1.0, "vCPU_hours": 0.082, "longest_run": "Our DFT code, PBE relaxation (20 atoms, 96 k-points, 8 steps): 16 s on 4 vCPUs (AMD EPYC)"}, {"method": "PBEsol", "program": "our DFT code", "values": {"formation energy": -0.139}, "volume_above_measured_percent": -2.3, "vCPU_hours": 0.13, "longest_run": "Our DFT code, PBEsol relaxation (20 atoms, 96 k-points, 9 steps): 18 s on 4 vCPUs (AMD EPYC)"}, {"method": "PBEsol", "program": "VASP 6.6.1", "values": {"formation energy": -0.139}, "volume_above_measured_percent": -2.3}, {"method": "revPBE", "program": "our DFT code", "values": {"formation energy": -0.137}, "volume_above_measured_percent": 0.6, "vCPU_hours": 0.077, "longest_run": "Our DFT code, revPBE relaxation (20 atoms, 96 k-points, 8 steps): 14 s on 4 vCPUs (AMD EPYC)"}, {"method": "RPBE", "program": "our DFT code", "values": {"formation energy": -0.136}, "volume_above_measured_percent": 1.0, "vCPU_hours": 0.11, "longest_run": "Our DFT code, RPBE single point with band energies (20 atoms, 120 k-points, bands at 138 k-points): 14 s on 16 vCPUs (Intel Xeon)"}], "GGAs with dispersion forces": [{"method": "BEEF-vdW", "program": "VASP 6.6.1", "values": {"formation energy": -0.126}, "volume_above_measured_percent": -0.8}, {"method": "optB86b-vdW", "program": "VASP 6.6.1", "values": {"formation energy": -0.149}, "volume_above_measured_percent": -1.2}, {"method": "optB88-vdW", "program": "VASP 6.6.1", "values": {"formation energy": -0.167}, "volume_above_measured_percent": -1.2}, {"method": "PBE+D3", "program": "our DFT code", "values": {"formation energy": -0.163}, "volume_above_measured_percent": -3.8, "vCPU_hours": 0.074, "longest_run": "Our DFT code, PBE+D3 relaxation (20 atoms, 96 k-points, 8 steps): 16 s on 4 vCPUs (AMD EPYC)"}, {"method": "rev-vdW-DF2", "program": "VASP 6.6.1", "values": {"formation energy": -0.142}, "volume_above_measured_percent": -1.5}, {"method": "revPBE+D3", "program": "our DFT code", "values": {"formation energy": -0.183}, "volume_above_measured_percent": -5.0, "vCPU_hours": 0.077, "longest_run": "Our DFT code, revPBE+D3 relaxation (20 atoms, 96 k-points, 9 steps): 19 s on 4 vCPUs (AMD EPYC)"}, {"method": "rVV10", "program": "VASP 6.6.1", "values": {"formation energy": -0.131}, "volume_above_measured_percent": -0.9}, {"method": "vdW-DF-cx", "program": "VASP 6.6.1", "values": {"formation energy": -0.145}, "volume_above_measured_percent": -0.9}, {"method": "vdW-DF2", "program": "VASP 6.6.1", "values": {"formation energy": -0.153}, "volume_above_measured_percent": 0.6}, {"method": "vdW-DF3-opt2", "program": "VASP 6.6.1", "values": {"formation energy": -0.141}, "volume_above_measured_percent": -1.9}, {"method": "BEEF-vdW, with its ensemble's spread", "program": "VASP 6.6.1", "relaxed_again_from": "r²SCAN", "uncertainty_of_the_calculation": {"formation energy": 0.06}, "values": {"formation energy": -0.126}}], "meta-GGAs": [{"method": "LAK", "program": "VASP 6.6.1", "values": {"formation energy": -0.147}, "volume_above_measured_percent": -1.4}, {"method": "MS2", "program": "VASP 6.6.1", "values": {"formation energy": -0.139}, "volume_above_measured_percent": -2.5}, {"method": "revTPSS", "program": "VASP 6.6.1", "notes": ["In our tests this functional took one or more elements, which it isn't run on, to energies that seem too low by over 0.1 eV per atom. A compound could do the same."], "values": {"formation energy": -0.144}, "volume_above_measured_percent": -2.3}, {"method": "r²SCAN", "program": "our DFT code", "values": {"formation energy": -0.175, "cohesive energy": 5.47}, "volume_above_measured_percent": -1.7, "vCPU_hours": 0.11, "longest_run": "Our DFT code, r²SCAN single point (20 atoms, 48 k-points, spin-polarised): 14 s on 4 vCPUs (AMD EPYC)"}, {"method": "r²SCAN", "program": "VASP 6.6.1", "values": {"formation energy": -0.181, "cohesive energy": 5.45}, "volume_above_measured_percent": -1.9}, {"method": "r²SCAN", "program": "ABINIT 10.8.3", "values": {"formation energy": -0.174}, "volume_above_measured_percent": -1.5}, {"method": "r²SCAN+D3", "program": "our DFT code", "values": {"formation energy": -0.185}, "volume_above_measured_percent": -3.0, "vCPU_hours": 0.11, "longest_run": "Our DFT code, r²SCAN+D3 relaxation (20 atoms, 96 k-points, 9 steps): 12 s on 16 vCPUs (AMD EPYC)"}, {"method": "r²SCAN+D4", "program": "our DFT code", "values": {"formation energy": -0.18}, "volume_above_measured_percent": -2.6, "vCPU_hours": 0.11, "longest_run": "Our DFT code, r²SCAN+D4 single point (20 atoms, 48 k-points, spin-polarised): 10 s on 4 vCPUs (AMD EPYC)"}, {"method": "r²SCAN+rVV10", "program": "our DFT code", "values": {"formation energy": -0.173, "cohesive energy": 5.58}, "volume_above_measured_percent": -2.0, "vCPU_hours": 0.15, "longest_run": "Our DFT code, r²SCAN+rVV10 single point with band energies (20 atoms, 120 k-points, bands at 151 k-points): 9 s on 16 vCPUs (Intel Xeon)"}, {"method": "r²SCAN-L", "program": "VASP 6.6.1", "notes": ["In our tests this functional took one or more elements, which it isn't run on, to energies that seem too low by over 0.1 eV per atom. A compound could do the same."], "values": {"formation energy": -0.161}, "volume_above_measured_percent": -2.0}, {"method": "SCAN", "program": "VASP 6.6.1", "values": {"formation energy": -0.161}, "volume_above_measured_percent": -2.5}], "hybrid functionals": [{"method": "B3LYP", "program": "our DFT code", "values": {"formation energy": -0.193}, "volume_above_measured_percent": -1.2, "vCPU_hours": 0.71, "longest_run": "Our DFT code, B3LYP relaxation (20 atoms, 54 k-points, 7 steps): 83 s on 16 vCPUs (Intel Xeon)"}, {"method": "HSE06", "program": "our DFT code", "values": {"formation energy": -0.152}, "volume_above_measured_percent": -2.3, "vCPU_hours": 0.55, "longest_run": "Our DFT code, HSE06 relaxation (20 atoms, 54 k-points, 8 steps): 81 s on 16 vCPUs (Intel Xeon)"}, {"method": "HSE06", "program": "VASP 6.6.1", "values": {"formation energy": -0.153}, "volume_above_measured_percent": -2.5}, {"method": "HSE06+D3", "program": "our DFT code", "values": {"formation energy": -0.182}, "volume_above_measured_percent": -5.2, "vCPU_hours": 0.4, "longest_run": "Our DFT code, HSE06+D3 relaxation (20 atoms, 54 k-points, 8 steps): 37 s on 16 vCPUs (AMD EPYC)"}, {"method": "HSEsol", "program": "our DFT code", "values": {"formation energy": -0.152}, "volume_above_measured_percent": -3.2, "vCPU_hours": 0.82, "longest_run": "Our DFT code, HSEsol relaxation (20 atoms, 54 k-points, 7 steps): 2.0 min on 16 vCPUs (AMD EPYC)"}, {"method": "PBE0", "program": "our DFT code", "values": {"formation energy": -0.153}, "volume_above_measured_percent": -2.4, "vCPU_hours": 0.54, "longest_run": "Our DFT code, PBE0 relaxation (20 atoms, 54 k-points, 7 steps): 38 s on 16 vCPUs (AMD EPYC)"}, {"method": "r²SCAN0", "program": "our DFT code", "values": {"formation energy": -0.176}, "volume_above_measured_percent": -2.7, "vCPU_hours": 0.9, "longest_run": "Our DFT code, r²SCAN0 relaxation (20 atoms, 54 k-points, 7 steps): 2.3 min on 16 vCPUs (Intel Xeon)"}, {"method": "r²SCANh", "program": "our DFT code", "values": {"formation energy": -0.175}, "volume_above_measured_percent": -2.1, "vCPU_hours": 0.45, "longest_run": "Our DFT code, r²SCANh relaxation (20 atoms, 54 k-points, 7 steps): 35 s on 16 vCPUs (AMD EPYC)"}], "the RPA": [{"method": "RPA", "program": "VASP 6.6.1", "structure_from": "r²SCAN", "uncertainty_of_the_calculation": {"formation energy": 0.03, "cohesive energy": 0.05}, "notes": ["The RPA's orbitals, r²SCAN's and not PBEsol's, were chosen here partly because they matched measured energies and volumes slightly better, in tests that may have included this crystal."], "values": {"formation energy": -0.16, "cohesive energy": 4.91}}], "quantum Monte Carlo and coupled clusters": [{"method": "AFQMC", "program": "Our DFT code; VASP 6.6.1", "structure_from": "r²SCAN", "uncertainty_of_the_calculation": {"cohesive energy": 0.06}, "notes": ["Our DFT code calculated the energy by auxiliary-field quantum Monte Carlo (AFQMC) for the structure that r²SCAN relaxed, in a supercell of 20 atoms at one k-point, with a basis made from PBEsol's orbitals. VASP carried it to the infinite crystal by the random-phase approximation (RPA) on Hartree–Fock orbitals."], "values": {"cohesive energy": 5.25}}, {"method": "diffusion Monte Carlo", "program": "QMCPACK 4.4.0; Quantum ESPRESSO 7.5", "structure_from": "r²SCAN", "uncertainty_of_the_calculation": {"cohesive energy": 0.07}, "values": {"cohesive energy": 5.26}}]}, "without_a_value": [{"methods": ["OFR2 in VASP"], "why": "Our set-up doesn't run it."}]}